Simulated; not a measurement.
{"formula": "Tb2Al", "space_group": "Pnma", "property": "relaxed structure and formation energy", "method": {"name": "r²SCAN", "program": "our DFT code", "known_error": "On compounds of trivalent lanthanides with 4f in the core in our tests, it missed measured volumes by 1.5% and five formation enthalpies by 0.1 eV per atom on average. Its competing phases and elements may have used one too. Put on one zero, their energies agreed within 0.13 meV per atom in nine of ten, but about one magnetic run in fifty ended in another state."}, "notes": ["A learned potential took the relaxation's first steps, and DFT finished it. No distortion of lower symmetry was looked for, except any that an order of spins or orbitals brings, so the crystal may be unstable against one.", "The hull is built from a list of measured and predicted phases of these elements, in the same method. Most of those were relaxed by a learned potential and then loosely by DFT, which in a few left the potential's cell as it was.", "The states at the Fermi level are averaged over about 0.1 eV.", "A label such as Tb1 counts that element's sites, in the structure's order.", "Tb is calculated as trivalent, with its 4f electrons held in the core, so their moment and levels are left out. Its PAW file is pslibrary's, regenerated with an added f projector that was set by agreement with VASP."], "caution": "Some of these results are doubtful; see the notes after them.", "structure": {"cell": {"a": 6.567, "b": 5.114, "c": 9.479}, "sites": [["Tb", "4c", 0.0253, 0.25, 0.2083], ["Tb", "4c", 0.1911, 0.25, 0.5744], ["Al", "4c", 0.211, 0.25, 0.8975]], "relaxed_in": "r²SCAN", "before_relaxation": {"source": "a calculated one from the Materials Project", "space_group": "Pnma", "cell": {"a": 6.575, "b": 5.112, "c": 9.48}, "sites": [["Tb", "4c", 0.0264, 0.25, 0.2086], ["Tb", "4c", 0.1908, 0.25, 0.574], ["Al", "4c", 0.2104, 0.25, 0.8972]]}}, "values": {"formation_energy_eV_per_atom": -0.337, "energy_above_hull_meV_per_atom": 0, "band_gap_eV": 0.0, "states_at_fermi_level_per_eV_per_atom": 0.77, "unenhanced_sommerfeld_coefficient_mJ_per_K2_per_mol_of_atoms": 1.82, "density_g_per_cm3": 7.19, "volume_Å3_per_atom": 26.53, "magnetic_order_without_4f_moments": "none", "dimensions_of_bonding": 3, "is_polar": false, "nearest_neighbours_Å": {"Tb–Al": 3.07}, "neighbours": {"Tb1": "5 Al (2 at 3.16, 1 at 3.19 and 2 at 3.57 Å) and 8 Tb at 3.38 to 3.64 Å", "Tb2": "5 Al at 3.07 to 3.42 Å and 8 Tb at 3.41 to 3.85 Å", "Al": "10 Tb at 3.07 to 3.57 Å"}, "lowest_mixture_of_other_formulas": [{"formula": "Tb3Al", "space_group": "P6_3/mmc", "share_of_atoms": 0.667, "formation_energy_eV_per_atom": -0.242, "structure_is_by_analogy": true}, {"formula": "TbAl", "space_group": "Pbcm", "share_of_atoms": 0.333, "formation_energy_eV_per_atom": -0.481, "structure_is_from": "the Materials Project"}], "energy_above_that_mixture_meV_per_atom": -15}, "notes_on_the_results": {"notes": ["The formation energy is relative to hcp Tb (with weak ferromagnetic 5d moments in r²SCAN; another order or stacking of that metal may lie slightly lower) and fcc Al.", "Learned potentials relaxed some other structures of this formula and put them higher, and DFT didn't calculate them, so one may still be lower. The nearest is in space group P6_3/mmc, and is estimated to lie about 45 meV per atom higher.", "The relaxed crystal is itself among the listed phases, one from the Materials Project, and the Materials Project or the COD lists a sample in its space group.", "Formation energies here have false steps from one lanthanide to the next. The energy above the hull mostly cancels these steps. These calculations overstate the lanthanides' contraction. In our r²SCAN tests against measured cells, insulators' volumes were typically 2% too large with Pr or Nd and 1 to 2% too small with Dy to Tm, against 0.5% too large with Y, La or Lu.", "No lower state came from starting with parallel or opposed spins.", "In r²SCAN the crystal came out without moments, but a metal with much Tb can have a lower state with weak 5d moments, as the element has. Its formation energy, and any height above the hull, would then be slightly too high."]}, "run_times": {"relaxation_and_ground_state": ["The learned potential PET-OMat, first guess at the structure, which DFT may not use (12 atoms): 10 s on 4 vCPUs (AMD EPYC).", "Our DFT code, r²SCAN single point, 8 runs (12 atoms): from 12 s (108 k-points, light settings) to 33 s (108 k-points, spin-polarised, light settings) on 4 vCPUs (AMD EPYC), summing to 3.0 min.", "Our DFT code, r²SCAN single point, 4 runs: from 9 s (12 atoms, 280 k-points) to 26 s (24 atoms, 54 k-points, spin-polarised, light settings) on 16 vCPUs (AMD EPYC), summing to 70 s.", "Our DFT code, r²SCAN relaxation (12 atoms, 120 k-points, 6 steps): 12 s on 16 vCPUs (AMD EPYC).", "Our DFT code, r²SCAN single point with band energies (12 atoms, 144 k-points, bands at 150 k-points): 9 s on 16 vCPUs (AMD EPYC).", "Together these used 37 vCPU-minutes."]}}